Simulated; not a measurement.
{"formula": "Ba3Se4I2", "space_group": "C2/c", "property": "orbital make-up of the electronic states", "method": {"name": "r²SCAN+rVV10, with Löwdin's projections of the states", "program": "our DFT code", "known_error": "In our tests on 61 crystals, our DFT code and VASP agreed within 0.05 eV on a centre and 1 point on a share nine times in ten, but another choice of orbitals often changes a share by 10 to 60% of itself, and typically moves a centre by 0.1 eV, or by 0.3 for an early metal's d and 0.7 for a metal's p."}, "notes": ["Our DFT code projects the states on free atoms' orbitals, made orthogonal by Löwdin's method, and our own script averages over energy, so counts and shares are approximate.", "A shell's centre is the mean energy of the middle 80% of its filled states, over all its element's atoms, and its marks are the means around their 10% and 90% points. Its count includes its share of the bonds, so a formally empty shell has one too.", "Energies are from the valence-band top, and states are counted down to −17 eV. A shell may have gaps between its marks, so its centre is a mean and needn't be a level. Weight in a distant band can pull a mark far out, and the centre too.", "The shares of the highest filled and the lowest empty state are means over any states that are degenerate with them. Those within 0.3 eV can differ, since a flatter band nearby can outweigh that state.", "The rest of the states lies in shells that aren't named, such as most elements' outer s, or in no orbital, as between the atoms. Most metals' empty p shells aren't projected on, so their neighbours' counts and shares take in part of that weight.", "The empty d shell of Ba is projected on for the shares, and not for the counts.", "The d shell of Ba is wide enough to take in part of the neighbours' states, so its weight in the filled states can be too high.", "These states are calculated without spin–orbit coupling, which would split Ba 5p, I 5p and Se 4p.", "The remaining notes are on the crystal's structure and ground state.", "The gap in r²SCAN+rVV10 is typically 20 to 30% too narrow, by our tests."], "structure": {"cell": {"a": 15.176, "b": 10.429, "c": 8.385, "beta": 103.35}, "sites": [["Ba", "4e", 0, 0.1645, 0.25], ["Ba", "8f", 0.1727, 0.4041, 0.7436], ["Se", "8f", 0.0374, 0.3986, 0.9995], ["Se", "8f", 0.1968, 0.295, 0.3857], ["I", "8f", 0.1325, 0.0983, 0.928]], "relaxed_in": "r²SCAN+rVV10", "starting_structure": "a calculated one from the Open Quantum Materials Database"}, "values": {"filled_shells": {"Ba 5p": {"electrons_per_atom": 6.0, "centre_eV": -12.61, "lower_mark_eV": -13.2, "upper_mark_eV": -11.8}, "Se 4p": {"electrons_per_atom": 4.8, "centre_eV": -2.03, "lower_mark_eV": null, "upper_mark_eV": -0.4}, "I 5p": {"electrons_per_atom": 5.7, "centre_eV": -2.24, "lower_mark_eV": -3.1, "upper_mark_eV": -1.5}}, "shares_within_0.3_eV_of_the_valence_band_top_percent": {"Se 4p": 86, "Ba 5d": 8, "I 5p": 3, "the rest": 3}, "shares_within_0.3_eV_of_the_conduction_band_bottom_percent": {"Se 4p": 65, "Ba 5d": 18, "I 5p": 2, "the rest": 14}, "shares_of_the_highest_filled_state_percent": {"Se 4p": 90, "Ba 5d": 4, "I 5p": 3, "the rest": 3}, "shares_of_the_lowest_empty_state_percent": {"Se 4p": 63, "Ba 5d": 20, "I 5p": 1, "the rest": 16}}, "ground_state": {"method": "r²SCAN+rVV10", "program": "our DFT code", "energy_above_hull_meV_per_atom": 0, "magnetic_order": "none"}, "notes_on_the_results": {"notes": ["Part of Se 4p lies far down, among the s bands, which pull its lower mark down to −4.8 eV, so that isn't given as a value.", "The highest energy at which Ba 5p holds most of the states is −11.77 eV, and the next band begins 0.85 eV above that."]}, "run_times": {"this_property": ["Our DFT code, r²SCAN+rVV10 single point with density of states, 2 runs (18 atoms, 3×3×3 k-mesh, 7×7×7 k-mesh for the density of states): 84 to 90 s each on 16 vCPUs (AMD EPYC).", "Of these, the runs added for the analysis of the shells (methods run: r²SCAN+rVV10) used 24 vCPU-minutes.", "Of these, the runs added for the analysis of the band edges (methods run: r²SCAN+rVV10) used 22 vCPU-minutes.", "A calculation may also rest on runs that weren't added for it."]}}